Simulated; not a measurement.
{"formula": "Ba2ScWO6", "space_group": "R-3m", "property": "Bader charges", "method": {"name": "r²SCAN+U (U = 3 eV on W), with Bader's analysis of the density", "program": "our DFT code", "known_error": "In our tests on over 100 crystals, our DFT code's and VASP's mean charges of an element differed by 0.01 e in the median, and by about 0.3 e at most, in perchlorates, where our DFT code's match a calculation with all the electrons."}, "notes": ["A Bader charge is not an oxidation state: in a salt it's usually smaller, and in an alloy it also counts how the atoms share the space.", "Our own script averages the atoms' charges, and gives any maximum of the density on a bond between two like atoms of a non-metal or metalloid to those atoms.", "The values leave out spin–orbit coupling.", "The remaining notes are on the crystal's structure and ground state.", "The gap in r²SCAN+U may be too narrow, but a U on Mo or W can also open a gap in a crystal that is really a metal.", "The magnetic orders were compared without spin–orbit coupling, which is strong on W, and can change which is lowest.", "r²SCAN+U can choose the wrong magnetic order, or give one to a crystal that really has none.", "A U can give moments to a compound with one d electron that really has none, as it does the metal SrVO₃, and VO₂, whose ions really pair.", "With a U, an order of the d orbitals can distort a crystal far more than it really does."], "caution": "The crystal's structure or ground state is in some doubt; see the notes after the results.", "structure": {"cell": {"a": 5.835, "c": 14.033}, "sites": [["Ba", "6c", 0, 0, 0.2511], ["Sc", "3a", 0, 0, 0], ["W", "3b", 0, 0, 0.5], ["O", "18h", 0.1625, 0.8375, 0.5793]], "relaxed_in": "r²SCAN+U (U = 3 eV on W)", "starting_structure": "a calculated one, made by putting other elements into a structure from the Materials Project or the Crystallography Open Database and relaxing it with the learned potential PET-OMat"}, "values": {"mean_charges_e": {"Ba": 1.58, "Sc": 2.09, "W": 2.85, "O": -1.35}, "mean_basin_volumes_Å3": {"Ba": 21.4, "Sc": 8.3, "W": 9.4, "O": 12.9}}, "ground_state": {"method": "r²SCAN+U", "program": "our DFT code", "energy_above_hull_meV_per_atom": 14, "magnetic_order": "antiferromagnetic"}, "notes_on_the_results": {"notes": ["The remaining notes are on the crystal's structure and ground state.", "The crystal's relaxation began in space group I4/mmm with 10 atoms in the primitive cell, and didn't keep that symmetry.", "The lowest calculated mixture of competing phases rests on the fitted energy of W, with which that metal's compounds are usually off by 0.1 eV for each of its atoms, and seldom by over 0.3. Alloys and other metal-rich compounds of W are left out in r²SCAN+U, and one of them might lower the mixture."]}, "run_times": {"this_property": ["Our DFT code, r²SCAN+U single point with Bader charges (20 atoms, 168 k-points, spin-polarised): 69 s on 16 vCPUs (AMD EPYC)."]}}